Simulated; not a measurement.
{"fragment": "O", "formula": "O", "face": "CoSi₂(110)", "about": "Part of a network of reactions for the thermal atomic layer deposition of CoSi2 on itself. The slab was cut from the crystal at rev-vdW-DF2's lattice (a = 5.349 Å), and is 7.6 Å thick, with its lowest 60% of atoms held and Co and Si outermost. In rev-vdW-DF2 its surface energy is 16% above that of the lowest face that was tried, (111), at chemical potentials midway between those of the film's equilibria with its two neighbouring solids. In rev-vdW-DF2's tests of this slab with Cl, CO and an adatom, a finer k-mesh than the energies' moved an energy of adsorption by up to 0.03 eV (1.8%), a wider cell (where the site was the same) by 0.02 eV (1.3%), and more held layers by 0.03 eV (1.8%), where the percentages are of those energies' mean size.", "method": "Plane-wave PAW DFT. rev-vdW-DF2 made the structures and vibrations, from starts that learned potentials proposed, and r²SCAN+rVV10, optB88-vdW and RPBE are single points on those structures. optB88-vdW is close kin to rev-vdW-DF2, so their agreement shows little, and RPBE has no dispersion, so it binds large fragments too weakly. A star marks what is adsorbed. Each fragment is alone in its cell on a clean face, where a film that grows is crowded and rough. Energies are electronic, with no zero-point energy unless they say so. The slab is Co30Si60, with its lowest 54 atoms held, in a cell of 1.21 nm² by 22.5 Å, with a dipole correction. Its k-mesh is 2×2 shifted for structures and 3×3 shifted for energies, which are extrapolated from a Gaussian smearing of 0.2 eV. Each energy had a search for lower electronic states. rev-vdW-DF2's also tested for a magnet, and the other methods have spin only where it found one. Free molecules and solids were relaxed in rev-vdW-DF2 too, in cells and meshes of their own, and each method has one cutoff for them and the slab. Atoms count as bonded within 1.22 times the sum of their covalent radii plus 0.1 Å, and hollows of different stacking aren't told apart. Wavenumbers are with the slab held still, so by the reduced mass the stretch of a bond to one of its atoms is too low, by up to about half where that atom is much the lighter.", "search": "The learned potential PET-MAD relaxed 32 starts, which were made by docking it at random sites. Another learned potential relaxed 48 more starts. DFT relaxed 2 of the proposed structures.", "known_errors": ["Against 9 binding energies of H, O and small molecules on Ru, Rh and Ir, derived from measurements, the mean absolute error was 0.33 eV (29% of the mean size) in rev-vdW-DF2, 0.49 (43%) in r²SCAN+rVV10, 0.33 (29%) in optB88-vdW and 0.29 (25%) in RPBE. In rev-vdW-DF2, all of them were too strong. RPBE's error is mostly that of NH₃ and two alkanes, which it binds too weakly or not at all. In rev-vdW-DF2, 7 differences between them of over 0.2 eV (0.61 on average) were 25% off, and 100% had the right sign. So rev-vdW-DF2 missed our pass mark (0.2 eV and 25%, with differences under 50% off and 85% right in sign). Trends between faces are barely tested. No measured case had a halogen, a precursor or a large ligand, or was on Mo or a compound.", "A random 75 early fragments were searched again, about three times as hard and from another seed. In rev-vdW-DF2 that found a state over 0.1 eV lower (3% of a mean formation energy) in 6 of them, by at most 0.8 eV. The larger ones among them had had about 50 to 65 starts on PET-MAD, where later ones have 112."], "formation_energy_eV": {"reaction": "H2O(g) → O* + H2(g)", "rev-vdW-DF2": -1.31, "r²SCAN+rVV10": -1.37, "optB88-vdW": -1.44, "RPBE": -0.97, "range": "0.47 eV, 37% of their mean size (0.13 eV without RPBE)", "signs": "agree"}, "in_rev-vdW-DF2": {"bonded": "O to 2 Si", "bonds_to_the_slab_Å": {"O1–Si(s)": [1.7, 1.7]}, "bader_charge_e": -1.59, "work_function_eV": {"clean": 5.09, "with_it": 5.2}, "largest_move_of_a_slab_atom_Å": 0.05, "wavenumbers_cm-1": "202 557 563", "poses_and_their_eV_above_it_on_the_structures_mesh": [["O to 2 Si", 0.0], ["O to 1 Co and 2 Si", 1.0]], "structure_Å": "O1 0.00 0.00 1.06; Si(s) -1.25 -0.44 0.00; Si(s) 1.25 0.44 0.00"}, "run_times": ["a search for a fragment's poses with the learned potential PET-MAD (91 atoms): 178 s on 16 vCPUs (Intel Xeon).", "relaxations with a learned potential, and not DFT (91 atoms): 4 s on one shared H100.", "rev-vdW-DF2 relaxation of a slab, 3 runs (90 to 91 atoms): 25 to 168 s each on 16 vCPUs (AMD EPYC, Intel Xeon).", "rev-vdW-DF2 single point on a slab, with a search for lower electronic states, 3 runs (90 to 91 atoms): 28 to 225 s each on 16 vCPUs (AMD EPYC).", "r²SCAN+rVV10 single point on a slab, with a search for lower electronic states, 2 runs (90 to 91 atoms): 234 to 257 s each on 16 vCPUs (Intel Xeon).", "optB88-vdW single point on a slab, with a search for lower electronic states, 2 runs (90 to 91 atoms): 46 to 108 s each on 16 vCPUs (Intel Xeon).", "RPBE single point on a slab, with a search for lower electronic states, 2 runs (90 to 91 atoms): 50 to 64 s each on 16 vCPUs (AMD EPYC, Intel Xeon).", "rev-vdW-DF2 force constants of an adsorbate by finite differences in the DFT code (91 atoms): 81 s on 16 vCPUs (AMD EPYC)."]}